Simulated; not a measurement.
{"material": "amorphous Ge₄₈In₁₁S₂₅Se₁₆", "nominal_atomic_percent": {"Ge": 48.0, "In": 11.0, "S": 25.0, "Se": 16.0}, "how_its_cells_were_made": "A learned potential (a NEP) cooled 6 melts of about 100 atoms (starting temperature 1200 K) at 0.7 K/ps, under 0.3 GPa, and another, PET-MAD, annealed them. VASP, in r²SCAN+rVV10 without spin, then relaxed each glass's atoms and volume at 0 K. The melts were cooled under a load, which was chosen to bring six trial glasses near their measured densities. So fast a quench leaves more disorder than a real glass has, and the composition may really crystallise or unmix.", "cell": "Number 1 of 6. One cell's values scatter about the glass's.", "atoms_in_the_cell": {"Ge": 47, "In": 10, "S": 25, "Se": 16}, "structure": {"method": "A learned potential's quench, last relaxed in r²SCAN+rVV10 by our DFT code.", "cubic_cell_side_angstrom": 13.485, "positions_angstrom": {"Ge": [[4.38, 6.05, 12.32], [12.25, 6.26, 2.52], [13.09, 2.43, 12.12], [8.61, 3.72, 6.13], [5.13, 3.08, 10.51], [6.07, 0.81, 10.32], [4.18, 7.56, 0.75], [1.14, 8.62, 11.02], [11.1, 7.68, 12.05], [4.93, 7.68, 10.62], [7.77, 6.82, 3.48], [3.48, 9.81, 0.2], [2.13, 5.3, 11.49], [13.42, 8.01, 13.09], [8.58, 11.26, 10.06], [11.2, 11.34, 7.39], [11.89, 12.36, 1.08], [1.82, 2.23, 8.68], [7.22, 0.44, 8.14], [0.95, 5.79, 0.1], [1.15, 9.76, 1.02], [9.94, 6.76, 7.51], [0.59, 0.1, 8.37], [1.34, 6.66, 9.52], [6.31, 13.44, 12.77], [0.28, 11.41, 5.2], [10.0, 10.59, 4.18], [2.66, 2.96, 10.95], [3.69, 11.05, 9.5], [3.45, 9.48, 11.31], [5.12, 11.56, 0.88], [9.71, 9.0, 10.32], [2.6, 6.15, 1.89], [9.63, 1.94, 0.67], [10.28, 5.18, 9.39], [5.94, 4.16, 12.57], [9.29, 6.66, 13.48], [7.18, 11.88, 6.42], [1.32, 11.32, 8.93], [6.83, 3.47, 4.38], [1.1, 6.94, 3.66], [5.53, 4.23, 8.26], [9.7, 5.83, 5.2], [11.66, 2.18, 4.32], [8.49, 4.34, 12.58], [6.42, 7.93, 1.64], [8.78, 13.37, 3.2]], "In": [[3.44, 10.75, 4.15], [13.13, 6.55, 7.26], [3.95, 0.75, 4.46], [3.91, 3.97, 2.31], [7.39, 7.84, 9.78], [2.68, 4.09, 5.58], [8.39, 10.59, 0.33], [11.42, 2.87, 8.44], [3.76, 9.44, 7.37], [7.58, 8.98, 5.49]], "S": [[11.23, 12.6, 3.2], [7.02, 11.28, 11.77], [10.73, 8.77, 8.32], [7.56, 8.14, 13.07], [6.35, 1.29, 4.24], [11.84, 9.91, 5.48], [10.22, 2.06, 6.27], [3.77, 12.53, 2.46], [7.13, 10.61, 8.43], [9.57, 2.11, 3.12], [8.39, 13.33, 0.73], [8.26, 5.3, 10.44], [1.72, 1.61, 12.48], [11.87, 5.92, 10.8], [4.99, 4.79, 4.58], [3.26, 12.45, 5.98], [7.56, 2.85, 8.02], [1.37, 9.31, 3.35], [7.6, 7.0, 7.4], [1.13, 9.94, 7.09], [1.98, 6.47, 5.74], [9.49, 12.2, 5.92], [6.69, 10.24, 2.2], [11.84, 1.04, 0.36], [12.81, 13.26, 6.51]], "Se": [[9.31, 13.39, 9.37], [0.73, 12.09, 1.0], [7.5, 4.63, 2.37], [10.91, 10.62, 13.34], [13.26, 10.56, 10.52], [3.7, 7.02, 8.61], [3.83, 2.47, 7.29], [4.75, 8.73, 5.06], [2.1, 2.41, 3.64], [12.39, 0.88, 9.93], [9.78, 7.56, 2.21], [12.78, 4.32, 1.0], [0.3, 3.6, 7.37], [5.16, 2.49, 0.65], [11.83, 4.81, 4.56], [3.88, 13.26, 10.34]]}}, "density": {"method": "The volume that VASP's r²SCAN+rVV10 gave after the learned potential's quench.", "known_error": "It was about 4% under the measured density in 32 chalcogenide glasses and films.", "g_per_cm3": 4.49}, "thermal_conductivity": {"method": "Calculated by the harmonic theory of Allen and Feldman, in r²SCAN+rVV10 without spin, by our plane-wave PAW DFT code. That relaxed the cell's atoms again at its volume, to 0.003 eV/Å, and found its force constants by perturbation theory, at 300 eV and Γ. They were interpolated to 4×4×4 wavevectors, with the long-ranged forces of the Born charges. A mode's diffusivity sums its couplings to the others by the heat flux, and we gave that sum's delta function a Gaussian's standard deviation of 0.52 meV, which is four spacings of the lower half of the modes. The modes have Bose–Einstein statistics, and the structure is frozen at every temperature. Anharmonicity, the long free paths of sound waves, any electrons' heat and a film's interfaces are left out.", "known_error": "It usually reads low, and it failed its check on changes. For about 35 chalcogenide glasses and films at room temperature, it gave a median of about 0.75 of the measured value, and 0.6 to 1.15 for eight in ten. Most bulk selenides read about 0.7, as did Ge₂Sb₂Te₅, the best-measured film, while one laboratory's films and two Te-rich glasses mostly read high. It followed the changes among bulk Ge–Ga–Se glasses, but among like tellurides it did worse than assuming none. Other temperatures are unchecked, and many such glasses soften or crystallise below 600 K.", "at_300_k_w_per_m_k": 0.233, "along_x_y_and_z_at_300_k_w_per_m_k": [0.229, 0.237, 0.234], "by_temperature_w_per_m_k": {"100 K": 0.197, "150 K": 0.217, "200 K": 0.226, "250 K": 0.231, "300 K": 0.233, "400 K": 0.236, "500 K": 0.238, "600 K": 0.238}}, "dielectric_response": {"method": "Perturbation theory in r²SCAN+rVV10 by our DFT code, on one shifted k-point, with the ions' part from the harmonic modes at Γ. One soft mode can dominate that part in a cell.", "known_error": "These weren't checked against measurements, and defect levels in a quenched cell's gap can inflate them. In 99 chalcogenide cells the electronic constant was a median 6% above that of a method in VASP, and the static one 9%. In this cell, the program warned that the k-points may be too few for this response.", "electronic_dielectric_constant": 14.9, "static_dielectric_constant": 29.2, "mean_born_charges_e": {"Ge": 1.45, "In": 2.91, "S": -2.55, "Se": -2.1}}, "run_times": ["r²SCAN+rVV10 relaxation, perturbation theory with a field and Allen–Feldman sums in our DFT code (98 atoms): 747 s on 16 vCPUs (AMD EPYC)."]}